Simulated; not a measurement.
{"formula": "K3NpTi2Te6", "space_group": "C2/m", "property": "magnetic ordering temperature, exchange couplings and magnons", "method": {"name": "r²SCAN linear response, with a classical Monte Carlo", "program": "The DFT code and UppASD 6.0.2", "known_error": "On insulators it came within a fifth of the measured ordering temperature for 10 of 16 in our first test, but within a quarter for only 3 of 11 in a second, where it gave 0.5 to 5 times the measured one."}, "notes": ["These values belong to the calculated collinear order, which may well not be the real one, and another order would have others.", "The spins are turned slightly, with all the electrons free to relax, and the energy is mapped on E = −Σ J e·e over pairs of unit vectors, so a positive J favours parallel spins.", "The response is on a k-mesh of 40 points, with 252 empty bands and a smearing of 0.05 eV.", "The Curie–Weiss temperature is much rougher than an ordering temperature, and can have the wrong sign where couplings compete.", "The remaining notes are on the crystal's structure and ground state.", "A partly filled 5f shell has several states in r²SCAN, and a calculation can end in one that is up to 0.1 eV per atom above the lowest, with another gap and another ranking of the magnetic orders.", "The ground state's moments on neptunium are the spins alone, without the orbital moments that spin–orbit coupling brings. The real moments on neptunium, and their order, may be quite different, or they may vanish.", "r²SCAN+rVV10 can choose the wrong magnetic order, or give one to a crystal that really has none."], "caution": "Some of these results are doubtful; see the notes after them.", "structure": {"cell": {"a": 7.465, "b": 12.879, "c": 8.461, "beta": 107.35}, "sites": [["K", "2a", 0, 0, 0], ["K", "4g", 0, 0.3413, 0], ["Np", "2d", 0, 0.5, 0.5], ["Ti", "4h", 0, 0.1678, 0.5], ["Te", "4i", 0.209, 0, 0.699], ["Te", "8j", 0.2444, 0.3204, 0.7012]], "relaxed_in": "r²SCAN+rVV10", "starting_structure": "a calculated one from the Alexandria database"}, "values": {"curie_temperature_K": null}, "ground_state": {"method": "r²SCAN+rVV10", "program": "dft", "energy_above_hull_meV_per_atom": 0, "magnetic_order": "ferromagnetic", "kind_of_order_is_decided_in_this_method": false}, "notes_on_the_results": {"notes": ["Because of the f moments of Np, none of the figures below is given as a value.", "In this calculation it is an insulator, with a gap of 0.24 eV. That is judged on a k-mesh, between whose points so narrow a gap may close. Its spins are Np 3.94 and Ti 1.04 μB, with what they induce around them. Spin–orbit coupling is left out, and the functional describes the f moments of Np badly, so what follows may be far from the truth.", "The chief couplings in meV, each with the first atom's number of such neighbours: Np–Ti +6.6 (2 at 4.28 Å), +8.6 (2 at 4.31 Å), +6.2 (2 at 4.31 Å), +0.37 (2 at 8.60 Å), +0.24 (2 at 8.60 Å), +0.12 (2 at 8.60 Å); Ti–Ti +12.1 (1 at 4.29 Å), +3.7 (1 at 4.29 Å), +3.7 (1 at 4.32 Å), +0.7 (2 at 7.44 Å), +0.3 (2 at 7.44 Å), +0.04 (2 at 8.46 Å).", "All of one atom's couplings add up to: Np +42.5, Ti +45.0 meV. The model fades them out between 7 and 14 Å, and each sum is of the faded ones, though the chief couplings are given whole. Pairs that the crystal's symmetry relates have different couplings in this order, which no Heisenberg model on a rigid lattice would give. One cause may be that the order strains the cell, so that the pairs' lengths differ from those listed by up to 0.03 Å. The couplings are therefore averaged for all but the magnons, and then add up to: Np +42.5, Ti +45.0 meV.", "In the model this order is stable against every small turn, so no spiral, canting or other order lies lower.", "In a classical Monte Carlo (UppASD) it orders at 94 K, against 171 K in mean field. In one direction its order has next to no stiffness, since its layers or chains are hardly coupled or since couplings cancel, and a lone layer or chain of such spins never quite orders. So the Monte Carlo's figure is only an estimate: the temperature at which the order spreads across the finite sample that was simulated, or across one of its layers. Whether and where the real crystal orders would depend on its anisotropy and on quantum fluctuations, which are left out. The Curie–Weiss temperature is +84 K for these classical spins.", "Magnons, by UppASD's linear spin-wave theory without anisotropy: their band is 119 meV wide, and the stiffness D of ħω = Dq² is 63 meV Å², the geometric mean of three principal values that run from 4.8 to 250. That is an exchange stiffness A of 0.39 pJ/m.", "With the same couplings, quantum spins that all had one S would have mean-field and Curie–Weiss temperatures (S + 1)/S times as large as these classical ones. But the model's moments differ in size, and if the real spins do too, no such factor holds.", "The remaining notes are on the crystal's structure and ground state.", "A distortion to a lower symmetry strains the crystal by up to 0.4% and shifts atoms by up to 0.03 Å, which is averaged out in the structure that is given.", "Calculated moments can open a gap as narrow as this crystal's in one that is really a metal, as r²SCAN's do in TaSe₂, though a real gap may also be wider."]}, "run_times": {"this_property": ["r²SCAN single point (24 atoms, 24 k-points, spin-polarised, light settings): 2.0 min on 16 vCPUs (Intel Xeon).", "r²SCAN single point with exchange couplings (24 atoms, 40 k-points, spin-polarised): 43 min on 32 vCPUs (Intel Xeon).", "UppASD, classical Heisenberg Monte Carlo temperature scan with the model's ground state and spin waves (6 spins and 270 couplings per cell, supercells of some thousands of spins): 83 s on 16 vCPUs (AMD EPYC).", "Together these used 24 vCPU-hours."]}}